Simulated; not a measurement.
{"formula": "TiF4", "space_group": "Pnma", "property": "point defect", "of": {"defect": "Cl on F's site", "site": ["F", "4c", 0.296, 0.25, 0.4189]}, "method": {"name": "r²SCAN+rVV10 supercell at one k-point, searched from several starting structures in PBEsol, corrected for its size, and set against HSE06's band edges", "program": "VASP 6.6.1, with our DFT code for the band edges and the permittivity, and pydefect 0.10.1 for the correction"}, "notes": ["An electron that might trap itself beside it wasn't sought. Only the nearest neighbours are listed, so longer bonds may be left out.", "The remaining notes are on the crystal's structure and ground state.", "A real form can lie above another if it is made at high pressure or temperature. DFT can also misrank two forms, as r²SCAN puts rutile above anatase, and hcp Co above bcc.", "The gap of a halide in r²SCAN+rVV10 is typically 25 to 35% too narrow, by our tests."], "caution": "Some of these results are doubtful; see the notes after them.", "structure": {"cell": {"a": 22.131, "b": 3.859, "c": 9.401}, "sites": [["Ti", "4c", 0.0732, 0.25, 0.1434], ["Ti", "4c", 0.0983, 0.25, 0.5522], ["Ti", "4c", 0.2366, 0.25, 0.297], ["F", "4c", 0.0242, 0.25, 0.6169], ["F", "4c", 0.0694, 0.25, 0.3549], ["F", "4c", 0.0895, 0.25, 0.9633], ["F", "4c", 0.1386, 0.25, 0.7114], ["F", "4c", 0.1606, 0.25, 0.1847], ["F", "4c", 0.1769, 0.25, 0.4511], ["F", "4c", 0.2715, 0.25, 0.7992], ["F", "4c", 0.2753, 0.25, 0.1348], ["F", "4c", 0.296, 0.25, 0.4189], ["F", "4c", 0.3997, 0.25, 0.0345], ["F", "4c", 0.4218, 0.25, 0.6605], ["F", "4c", 0.4943, 0.25, 0.365]], "relaxed_in": "r²SCAN+rVV10", "starting_structure": "a calculated one from the Materials Project"}, "values": {"stable_charges": null, "transition_levels": null, "formation_energy_with_fermi_level_at_valence_band_top_eV": null, "formation_energy_with_fermi_level_in_mid_gap_eV": null}, "ground_state": {"method": "r²SCAN+rVV10", "program": "our DFT code", "energy_above_hull_meV_per_atom": 9, "magnetic_order": "none"}, "notes_on_the_results": {"notes": ["Charges from +4 to −2 were calculated, in a supercell of 180 atoms whose images lie 9.4 Å apart. There, at one mean-value k-point, away from Γ, VASP relaxed 30 defect structures with PBEsol, and then, with r²SCAN+rVV10, the best at each charge that the defect held. A relaxation stops, often at its first step in the second functional, once it is predicted to gain under 4 meV more in the first or 8 meV in the second, and that gain is counted. One that runs out of steps may have up to 50 meV left. The size correction (after Kumagai and Oba) uses a static permittivity of 5 to 22 by axis. Of three sites it is on the one that is lowest at a charge of 0, by 0.79 and 1.10 eV in PBEsol. Its other charges were started only there, and on another site its levels may differ. Of the twelve sites that F has, only three were calculated.", "The band edges are HSE06's, by our DFT code, 6.5 eV apart. Aligned by the mean electrostatic potential, HSE06's valence-band top lies 1.03 eV below r²SCAN+rVV10's, and its conduction-band bottom 0.65 eV above r²SCAN+rVV10's, whose gap is 4.78 eV with the supercell's settings. Unless it is said below, a deep level stays put while those edges move, so its depth changes by that edge's shift.", "The defect's levels aren't settled, since at a charge of +4, +3 and 0 a run didn't finish or didn't settle.", "The study goes on without counting those runs of the defect, so none of the numbers below is settled. That leaves no calculated state at a charge of +4 and +3, though one there may be stable. It may lie far lower, so any formation energy below may be far too high, and any charge beyond those that were calculated is a guess. As the Fermi level rises through the gap, the defect's charge goes from +2 to +1, then 0. (+2/+1) lies 2.18 eV above the valence-band top and 4.28 eV below the conduction-band bottom. (+1/0) lies 2.56 eV above the valence-band top and 3.90 eV below the conduction-band bottom.", "At a charge of 0, it has 1 Ti at 2.17 Å, where F had 1 Ti at 1.74 Å, and lies 0.3 Å off the site. At a charge of +1, with one unpaired electron and 84% of the atoms' spin on one Cl, it has 1 Ti at 2.52 Å and 7 F at 2.66 to 3.05 Å, where F had 1 Ti at 1.74 Å and 3 F at 2.65 to 3.21 Å, and lies 0.5 Å off the site. At a charge of +2, it has 2 F at 1.76 to 2.07 Å, where F had 1 Ti at 1.74 Å (of which 1 Ti is now 3.05 Å away), and lies 1.1 Å off the site, and one F atom has moved 1.6 Å towards the defect's site.", "Formation energy, not settled: 0.06 eV with the Fermi level in mid-gap (−4.67 eV at the valence-band top and 0.06 eV at the conduction-band bottom), under the conditions of growth that favour the defect most, with chemical potentials, counted from the elements at 0 K, of −1.45 eV for Cl and −3.56 eV for F, in equilibrium with solid TiClF₃ from our own calculations. Where the energy is below zero, the defect would form until it had moved the Fermi level.", "At a charge of +1 the defect can capture an electron from the conduction-band bottom, which frees 3.90 eV. Its luminescence isn't settled, since its levels aren't, so these numbers are only for information. The atoms then move, by 5.3 amu^½ Å in mass-weighted distance, and give 1.78 eV to phonons, so the emission peaks at 2.12 eV. Of that relaxation, 0.38 eV is the correction for the cell's size, mostly for the ions' polarisation beyond it. The motion and its forces are only those within the cell. By the forces that set off that motion, the phonons' mean energy is 53 meV, and so the Huang–Rhys factor is 34. That makes the band 0.72 eV wide at half its height in the cold, and 0.82 eV at 300 K. The two states' parabolas cross 0.63 eV up, which is the classical barrier to capture without light. Any error in HSE06's gap passes into these energies.", "At a charge of +4 and 0 at least one starting structure didn't settle, or rearranged the whole cell, and is left out.", "The remaining notes are on the crystal's structure and ground state.", "The crystal lies 9 meV per atom above another structure of this formula, one from our own calculations in space group P-42_1m."], "on_the_method": {"known_error": "This sort of defect wasn't checked systematically, but donors' levels deeper than 0.1 eV were 0.4 eV from measured ones on average, and anion vacancies' 0.6 eV; formation energies were 0.5 eV off for Schottky and Frenkel pairs, nearly all in halides, and a like calculation of neutral oxygen vacancies was 0.8 eV off."}}, "run_times": {"this_property": ["Our DFT code, r²SCAN single point (60 atoms, 12 k-points): 35 s on 4 vCPUs (AMD EPYC).", "Our DFT code, r²SCAN single point (60 atoms, 48 k-points): 28 s on 16 vCPUs (AMD EPYC).", "Our DFT code, r²SCAN single point with band energies, 3 runs (60 atoms, 12 k-points): from 11 s (bands at 6 k-points) to 40 s (bands at 49 k-points) on 16 vCPUs (AMD EPYC), summing to 65 s.", "Our DFT code, HSE06 single point with band energies (60 atoms, 10 k-points, bands at 1 k-point): 3.5 min on 32 vCPUs (AMD EPYC).", "Our DFT code, r²SCAN single point with band energies (60 atoms, 24 k-points, bands at 4 k-points): 15 s on 16 vCPUs (AMD EPYC).", "Our DFT code, r²SCAN DFPT Γ-point phonons, permittivity and Born charges with their ground state (60 atoms, 12 k-points, further k-points of its own for the field's response): 4.1 min on 16 vCPUs (AMD EPYC).", "pydefect, finite-size charge corrections, 25 runs: 4 to 6 s each on 4 vCPUs, summing to 1.9 min.", "Its runs, timed or not, include those on the perfect crystal, and any on an element, but not those behind its hull of competing phases."]}}